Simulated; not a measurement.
{"formula": "Ni5GaSe8", "space_group": "F-43m", "property": "band gap", "method": {"name": "HSE06, without phonons or spin–orbit coupling", "program": "dft", "known_error": "In our tests HSE06 and r²SCAN disagreed on which magnets are half-metals, as on Co₂MnSi and Co₂FeSi, and we have no test of one spin's gap against measurement."}, "notes": ["HSE06 exaggerates a metal's splitting of the spins, and can make a half-metal of one that really has no such gap, or no moments.", "The calculation keeps the crystal's symmetry, so it could miss a gap that needs orbitals or charges to order, or atoms to pair.", "The remaining notes are on the crystal's structure and ground state.", "Without a U, r²SCAN can turn an insulating sulfide or selenide with moments into a metal, as r²SCAN did GaV₄S₈ in our tests, though most such metals had no gap in HSE06 either.", "r²SCAN can give a metal moments that are too large, or that the real one lacks, and can choose the wrong order."], "values": {"band_gap_eV": 0.0, "gap_of_one_spin_eV": 1.56}, "structure": {"cell": {"a": 10.176}, "sites": [["Ni", "4a", 0, 0, 0], ["Ni", "16e", 0.6275, 0.6275, 0.6275], ["Ga", "4c", 0.25, 0.25, 0.25], ["Se", "16e", 0.3867, 0.3867, 0.3867], ["Se", "16e", 0.8668, 0.8668, 0.8668]], "relaxed_in": "r²SCAN", "starting_structure": "a calculated one from the Alexandria database"}, "ground_state": {"method": "r²SCAN", "program": "dft", "energy_above_hull_meV_per_atom": 36, "band_gap_eV": 0.0, "magnetic_order": "ferrimagnetic"}, "notes_on_the_results": {"notes": ["It is a half-metal in HSE06: the minority spin has a gap of 1.56 eV, with the Fermi level about 0.2 eV above the gap's lower edge.", "In r²SCAN it is a half-metal too."]}, "run_times": {"this_property": ["HSE06 single point with band energies, 2 runs (14 atoms, 4×4×4 k-mesh, bands at 4 k-points, spin-polarised): 6.3 to 12 min each on 16 vCPUs.", "PBEsol+U single point, 7 runs (14 atoms, 2×2×2 k-mesh, spin-polarised): 5 to 16 s each on 4 vCPUs (Intel Xeon), summing to 73 s.", "PBEsol+U search for the lowest filling of the orbitals (14 atoms, 2×2×2 k-mesh, spin-polarised, light settings): 14 s on 4 vCPUs (Intel Xeon).", "Together these used 5.0 vCPU-hours."]}}